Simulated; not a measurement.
{"formula": "PbCu2O2", "space_group": "C2/c", "property": "band gap", "method": {"name": "HSE06, without phonons or spin–orbit coupling, but for the values that name the coupling", "program": "dft", "known_error": "In our tests on 80 compounds of Cu or Ag, HSE06 missed the measured gap by 0.35 eV on average, and was usually too narrow."}, "notes": ["The change that spin–orbit coupling makes to the gap is from HSE06 made self-consistent with it.", "Coordinates of k are in the reciprocal axes of the conventional cell.", "The remaining notes are on the crystal's structure and ground state.", "r²SCAN binds monovalent Cu in oxides too weakly against divalent Cu and the metal, by about 0.1 eV for each Cu atom in our test against measurement. So it makes Cu₂O unstable against CuO and Cu, though the real one is stable."], "structure": {"cell": {"a": 8.125, "b": 8.349, "c": 6.013, "beta": 132.51}, "sites": [["Pb", "4e", 0, 0.3769, 0.25], ["Cu", "4a", 0, 0, 0], ["Cu", "4c", 0.25, 0.25, 0], ["O", "8f", 0.1709, 0.1803, 0.2074]], "relaxed_in": "r²SCAN", "starting_structure": "a measured one from the Crystallography Open Database"}, "values": {"band_gap_eV": 1.59, "gap_type": "indirect", "valence_top_at": "zone-boundary point k = (0.5, 0.5, 0)", "conduction_bottom_at": "zone-boundary point k = (0, 1, 0)", "least_direct_gap_eV": 1.72, "least_direct_gap_at": "zone-boundary point k = (0, 1, 0)", "band_gap_with_spin_orbit_eV": 1.47, "least_direct_gap_with_spin_orbit_eV": 1.62}, "measured": ["Measured: band gap 1.7 eV (powder, optical measurement)."], "ground_state": {"method": "r²SCAN", "program": "dft", "energy_above_hull_meV_per_atom": 15, "band_gap_eV": 0.85, "band_gap_with_spin_orbit_eV": 0.75, "magnetic_order": "none"}, "run_times": {"this_property": ["HSE06 single point with band energies, 2 runs (10 atoms): 11 s (3×3×3 k-mesh, bands at 3 k-points) and 32 s (5×5×5 k-mesh, bands at 7 k-points) on 16 vCPUs (AMD EPYC).", "HSE06+SOC single point with band energies (10 atoms, 3×3×3 k-mesh, bands at 3 k-points): 78 s on 16 vCPUs (AMD EPYC).", "Together these used 32 vCPU-minutes."]}}